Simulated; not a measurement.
{"formula": "Y2Ag2Sn3", "space_group": "Cmcm", "property": "Mössbauer parameters", "of": {"nucleus": "119Sn"}, "method": {"name": "r²SCAN", "program": "dft", "known_error": "In our tests its isomer shifts missed 27 measured ones by 0.12 mm/s on average, and its splittings were typically a quarter off, and too large for tin(II)."}, "notes": ["The parameters are for atoms at rest. Velocities are for the γ ray of 23.87 keV. The splitting has the sign of eQVzz, for the excited level's tabulated quadrupole moment Q of −132 mb (Stone, IAEA, INDC(NDS)-0833, 2021). A site's number counts its element's sites in the structure's order.", "The isomer shift is against CaSnO₃ or SnO₂, from the density at the nucleus by a straight line that is fitted to the measured shifts of 27 sites. How well it ranks similar crystals hasn't been tested.", "Spin–orbit coupling is left out, which can move the gradients at and beside Sn. In our tests it moved some heavy elements' by next to nothing, and Bi's in Bi₂Se₃ by over half.", "The remaining notes are on the crystal's structure and ground state.", "r²SCAN puts grey tin, the reference for Sn, about 0.1 eV per atom too far below white tin, the metal (against the real difference in Mehl et al., arXiv:2010.07168). So a metal's formation energy can be about 0.1 eV too high for each Sn atom, as our fit to measured intermetallics also finds, with a wide scatter. That changes its energy above the hull only where elemental Sn is a competing phase."], "values": {"sites": {"Sn1": {"isomer_shift_mm_per_s": 1.77, "quadrupole_splitting_mm_per_s": -0.54, "Vzz_1e21_V_per_m2": 6.51, "asymmetry": 0.23, "Vzz_axis": "along c"}, "Sn2": {"isomer_shift_mm_per_s": 1.9, "quadrupole_splitting_mm_per_s": 1.18, "Vzz_1e21_V_per_m2": -14.2, "asymmetry": 0.11, "Vzz_axis": "along a"}}, "mean_isomer_shift_mm_per_s": 1.85}, "structure": {"cell": {"a": 4.635, "b": 19.84, "c": 7.359}, "sites": [["Y", "4c", 0, 0.0423, 0.25], ["Y", "4c", 0, 0.8445, 0.25], ["Ag", "8f", 0, 0.2971, 0.5438], ["Sn", "4c", 0, 0.208, 0.25], ["Sn", "8f", 0, 0.4312, 0.0525]], "relaxed_in": "r²SCAN", "starting_structure": "a guess, made by putting other elements into a known structure and scaling its cell"}, "ground_state": {"method": "r²SCAN", "program": "dft", "energy_above_hull_meV_per_atom": 65, "magnetic_order": "none"}, "notes_on_the_results": {"notes": ["By Löwdin's projections, Sn1's valence shell holds 1.49 s and 3.35 p electrons, of which the p orbital along the axis of Vzz holds 1.07 electrons, and the two across it 1.14 each on average; Sn2's valence shell holds 1.39 s and 3.03 p electrons, of which the p orbital along the axis of Vzz holds 1.16 electrons, and the two across it 0.93 each on average. These counts move charge from anions to cations, so they compare only between sites with like neighbours, and to about 0.03 electron. In our tests such counts followed large changes of a gradient, but not always those of about 10%. In a few test crystals an s electron was worth about +3.6 mm/s of shift, and a p electron −0.4."]}, "run_times": {"this_property": ["r²SCAN single point with electric field gradients, 2 runs (14 atoms): 8 s (288 k-points) and 23 s (756 k-points) on 16 vCPUs (AMD EPYC).", "r²SCAN single point (14 atoms, 288 k-points): 14 s on 16 vCPUs (AMD EPYC).", "Together these used 12 vCPU-minutes."]}}